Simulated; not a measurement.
{"formula": "MgAg4Ga3", "space_group": "C2/m", "property": "plasma frequency and Fermi velocity", "method": {"name": "r²SCAN", "program": "The DFT code and BoltzTraP2 26.3.1", "known_error": "In our tests on 28 metals, its plasma frequencies missed the measured ones by 13% in the median and were mostly too high, most of all in the magnets Fe and FeSn, at 1.7 and 2.6 times the measured."}, "notes": ["BoltzTraP2 interpolated the bands from 9172 irreducible k-points. The sums over the Fermi surface are at 300 K, without spin–orbit coupling. The plasma frequency is Drude's, unscreened. All electrons are taken to have one mean free path λ, which isn't calculated. Correlations that make electrons heavier are left out."], "structure": {"cell": {"a": 16.711, "b": 4.112, "c": 4.125, "beta": 103.91}, "sites": [["Mg", "2a", 0, 0, 0], ["Ag", "4i", 0.1264, 0, 0.6238], ["Ag", "4i", 0.3735, 0, 0.8758], ["Ga", "2d", 0, 0.5, 0.5], ["Ga", "4i", 0.2495, 0, 0.2497]], "relaxed_in": "r²SCAN", "starting_structure": "a calculated one from the Alexandria database"}, "values": {"plasma_frequency_eV": 7.74, "rms_fermi_velocity_1e5_m_per_s": 11.9, "resistivity_times_mean_free_path_1e-16_ohm_m2": 10.0, "lowest_plasma_frequency_eV": 7.56, "highest_plasma_frequency_eV": 7.84, "resistivity_times_mean_free_path_along_best_axis_1e-16_ohm_m2": 9.71, "resistivity_times_mean_free_path_along_worst_axis_1e-16_ohm_m2": 10.8}, "ground_state": {"method": "r²SCAN", "program": "dft", "energy_above_hull_meV_per_atom": 61, "magnetic_order": "none"}, "notes_on_the_results": {"notes": ["The plasma frequency is 7.84 eV along b, 7.82 along c and 7.56 normal to the bc plane, with a root mean square of 7.74. On their own k-mesh, these sums have 0.28 states per eV and atom at the Fermi level.", "The resistivity times λ is 9.71 × 10⁻¹⁶ Ω m² along b, 9.73 along c and 10.8 normal to the bc plane, with a harmonic mean of 10.0.", "The remaining notes are on the crystal's structure and ground state.", "The crystal's structure is within 0.1 Å of space group I4/mmm."]}, "run_times": {"this_property": ["r²SCAN single point with band energies, 17 runs (8 atoms, 320 k-points): from 8 s (bands at 146 k-points) to 24 s (bands at 1,310 k-points) on 16 vCPUs (AMD EPYC), summing to 5.1 min.", "BoltzTraP2, band interpolation and Boltzmann transport, 4 runs (8 atoms, 5 bands): from 11 s (146 irreducible k-points) to 55 s (3,094 irreducible k-points) on 4 vCPUs (Intel Xeon), summing to 95 s.", "BoltzTraP2, band interpolation and Boltzmann transport (8 atoms, 5 bands, 9,172 irreducible k-points): 3.9 min on 32 vCPUs (AMD EPYC).", "Together these used 3.5 vCPU-hours."]}}